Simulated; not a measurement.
{"material": "amorphous SiO₂/largely crystalline HfO₂ with an oxide layer of 75% Al and 25% Po", "family": "dipole layers between amorphous silica and largely crystalline hafnia", "design": {"dopant": "Po", "codopant": "Al", "share": 75}, "added_cations_1e14_per_cm2": {"Al": 5.44, "Po": 1.81}, "method": "Learned potentials made this structure. NEP89 quenched the two films, and PET-MAD relaxed them, and then, with every mass set to 25 u, melted the middle of the stack at 5000 K, held it at 3200 K for 4.5 ps, cooled it to 1400 K in 9 ps and then to 100 K, and relaxed it. r²SCAN at 500 eV (PAW, Γ point, dipole correction) then relaxed it for up to 12 steps, towards 0.12 eV/Å. Atoms tagged 0 stayed where the potentials put them, and those tagged 2 moved as one body. The undoped stacks' and crystalline oxides' values were calculated beforehand in the DFT code, with the same PAW files. A threshold shift is the vacuum step of a blank, which is the same stack with a layer of HfO₂, less this stack's.", "check_against_measurements": "This method missed its check: for six elements, differences between mean shifts were 0.32 V off, where 0.25 was allowed and predicting no change gives 0.44. That supports a large change's direction, and not its size. The other quantities are unchecked. Measured with Al alone, in other stacks: +40 mV for each 10¹⁴/cm² (Suarez-Segovia et al., IEEE Electron Device Letters), and +0.12 V for 0.56 nm of its oxide (Zheng et al., IEEE Transactions on Electron Devices, 2022). No measured shift was compared for Po.", "limits": "There is no silicon channel, gate metal or fixed charge, and the layer was put at the interface by hand. The potentials have no explicit long-range electrostatics. PET-MAD's energies favour large dipoles more than r²SCAN's do, so it probably exaggerates differences between layers. The slab's free faces can set its gap. The melt's height is fixed by an assumed volume for each oxide, which the added thickness mostly repeats.", "note": "This is one small glass. Its step scatters from glass to glass by 0.6 to 1.2 V, depending on the layer, so only the mean of many is a prediction. A state's shares are as the DFT code divides it among the atoms, and another division would give other shares.", "zero_of_the_shifts": "The blank only adds HfO₂ to HfO₂, which should shift nothing, yet its vacuum step lies 0.26 ± 0.05 V from that of the stack with no layer, for an unknown cause. So the zero of these shifts is unsure by about that much, and those from the blank were mostly more negative than the measured ones.", "threshold_shift_of_all_cells_V": {"mean": -0.368, "standard_error": 0.079, "cells": 126, "mean_from_the_stack_with_no_layer": -0.106}, "r2SCAN": {"vacuum_step_hafnia_less_silica_eV": 0.085, "slab_gap_eV": 2.733, "highest_filled_state_shares": {"O": 0.95, "Si": 0.0, "Hf": 0.05, "Po": 0.0, "Al": 0.0}, "lowest_empty_state_shares": {"O": 0.48, "Si": 0.02, "Hf": 0.0, "Po": 0.47, "Al": 0.03}, "threshold_shift_V": -0.969, "largest_force_left_eV_per_angstrom": 0.819, "dopants": {"Al": {"effective_coordination_number": 3.96, "oxygen_bond_angstrom": 1.763, "share_of_its_oxygens_on_Si": 0.24, "share_of_its_oxygens_on_Hf": 0.57}, "Po": {"effective_coordination_number": 2.84, "oxygen_bond_angstrom": 1.983, "share_of_its_oxygens_on_Si": 0.17, "share_of_its_oxygens_on_Hf": 0.17}}, "Si_O_Si_bridges": 44, "oxygens_on_one_Si": 8, "O_O_bonds": 0}, "structure_from_the_learned_potentials": {"cell_angstrom": [10.5, 10.5, 29.0], "elements": "O Si O O O O Si O O O Si O O Si O O Si Si Si O O Si O O O Si Si O Si O O O Si O O Si Si O O Si O Si O Si O O O O Si Si O O Si O O Si O O Si O O O O O O O Si O O O Si O O O Hf O O O O O Hf O O Hf O O Hf O O O Hf O O O Hf O O O Hf O Hf O O O O O O O O O O O Hf O O Hf Hf Hf O O Hf O O Hf Hf Hf Hf Hf Hf Hf O O O Hf Hf Hf O O O O O O Hf O Po O O Al O Po O O Al O O O O Al O O O Al Al Al O", "tags": "010010001011001101110100101100110100100110001000000100100001011101101111112212221112112212212112212111222112122222112122222121222111111121111212111111111111111111111", "positions_angstrom": [[7.891, 5.193, 6.567], [8.658, 1.961, 11.436], [6.822, 0.282, 8.296], [1.609, 0.13, 8.247], [1.654, 2.202, 10.439], [0.536, 1.276, 6.125], [8.693, 3.921, 7.231], [8.406, 7.182, 8.268], [3.393, 9.825, 11.918], [0.491, 7.145, 8.16], [8.859, 4.706, 10.321], [7.858, 1.735, 10.066], [2.058, 3.404, 5.617], [9.74, 7.282, 9.206], [9.798, 6.094, 10.364], [6.923, 8.805, 10.272], [4.563, 2.6, 8.505], [2.449, 8.607, 11.455], [2.863, 7.2, 14.276], [8.18, 9.357, 18.29], [5.439, 8.671, 8.0], [10.221, 10.102, 10.558], [3.94, 5.146, 5.478], [1.858, 6.798, 5.887], [2.484, 4.949, 9.921], [4.308, 0.776, 6.176], [5.937, 5.63, 11.264], [1.062, 9.448, 11.226], [6.03, 9.64, 9.15], [7.02, 7.79, 6.094], [5.894, 9.68, 12.495], [7.248, 8.331, 15.892], [7.302, 1.797, 8.562], [9.612, 8.747, 9.91], [4.41, 7.724, 5.732], [0.564, 7.515, 6.564], [6.828, 8.501, 11.894], [9.622, 7.086, 5.936], [4.414, 2.258, 5.428], [2.684, 3.479, 10.658], [9.492, 0.518, 11.738], [1.221, 1.483, 9.049], [6.127, 2.892, 8.603], [3.434, 6.524, 6.214], [7.405, 5.207, 10.722], [3.928, 3.719, 7.551], [5.436, 10.142, 5.819], [4.317, 1.161, 7.768], [8.194, 6.815, 6.687], [3.628, 3.622, 5.962], [8.135, 2.38, 7.278], [2.285, 7.671, 12.8], [0.884, 2.815, 6.546], [3.536, 6.479, 7.824], [10.28, 0.829, 9.482], [1.424, 10.497, 6.625], [8.848, 4.271, 8.791], [2.868, 0.084, 5.889], [5.616, 8.594, 6.383], [9.401, 3.425, 11.184], [0.703, 9.109, 6.306], [6.168, 7.036, 12.066], [4.863, 1.533, 12.514], [5.044, 0.019, 10.13], [10.112, 3.799, 6.457], [4.01, 2.794, 9.992], [3.426, 6.236, 9.454], [1.507, 2.741, 8.062], [4.922, 5.952, 10.022], [8.123, 8.596, 12.916], [4.799, 0.115, 11.748], [2.858, 7.622, 10.221], [5.748, 8.417, 18.278], [6.578, 0.694, 20.006], [10.086, 0.572, 22.043], [8.338, 9.956, 21.756], [10.033, 0.75, 19.924], [6.586, 9.634, 23.568], [8.337, 7.232, 21.564], [8.334, 1.982, 21.556], [1.288, 1.557, 19.441], [6.632, 1.312, 17.707], [8.512, 3.462, 18.926], [4.835, 8.486, 23.145], [1.423, 0.204, 17.983], [1.135, 3.457, 18.786], [1.335, 8.488, 23.148], [1.335, 4.71, 21.758], [3.086, 0.772, 19.92], [4.835, 9.957, 21.753], [8.335, 3.233, 23.142], [7.988, 2.974, 15.338], [8.336, 4.707, 21.756], [3.985, 6.065, 14.28], [9.854, 4.701, 18.363], [3.087, 1.941, 23.512], [3.09, 7.192, 23.521], [8.603, 6.332, 17.69], [6.586, 5.821, 22.047], [4.183, 3.035, 18.636], [10.085, 9.824, 17.548], [7.706, 2.049, 12.714], [4.833, 4.709, 21.757], [6.582, 7.193, 23.516], [6.585, 1.941, 23.51], [3.205, 5.796, 19.919], [9.821, 5.932, 19.902], [4.832, 7.234, 21.561], [2.069, 0.352, 15.422], [4.833, 1.983, 21.556], [10.082, 1.94, 23.515], [1.335, 9.958, 21.755], [3.085, 0.572, 22.041], [1.332, 7.236, 21.566], [9.416, 1.177, 17.472], [8.443, 7.442, 19.435], [8.337, 8.486, 23.147], [6.709, 1.973, 14.391], [3.084, 9.634, 23.568], [1.332, 1.985, 21.558], [4.834, 3.233, 23.142], [10.087, 9.632, 23.572], [10.083, 7.19, 23.524], [4.801, 7.038, 19.27], [10.085, 5.823, 22.05], [2.971, 4.536, 18.425], [1.334, 3.236, 23.144], [6.587, 0.57, 22.04], [3.084, 5.824, 22.049], [2.781, 9.518, 16.889], [9.677, 4.653, 13.583], [0.987, 8.462, 16.847], [5.026, 3.216, 14.568], [4.811, 4.978, 15.706], [6.487, 9.847, 17.152], [4.882, 1.291, 19.098], [6.585, 4.382, 23.57], [6.637, 5.554, 15.659], [6.656, 6.392, 19.872], [4.575, 5.712, 17.671], [2.984, 8.16, 18.514], [10.085, 4.381, 23.572], [8.246, 1.544, 19.054], [3.083, 4.382, 23.572], [0.632, 0.35, 14.092], [6.914, 0.115, 15.069], [10.315, 4.404, 16.26], [1.312, 5.302, 16.152], [9.186, 7.036, 15.034], [10.146, 6.541, 13.401], [4.457, 0.047, 17.469], [1.236, 5.931, 17.823], [7.819, 6.676, 16.142], [3.275, 8.354, 15.281], [10.338, 8.373, 19.106], [1.414, 6.376, 14.723], [5.46, 4.45, 12.193], [8.031, 9.255, 14.6], [0.099, 2.226, 14.327], [2.838, 3.61, 12.244], [9.627, 9.878, 15.226], [4.428, 3.237, 12.844], [9.573, 3.483, 14.955], [1.296, 7.608, 18.445], [2.793, 4.422, 16.321]]}, "structure_after_r2SCAN": {"cell_angstrom": [10.5, 10.5, 29.0], "elements": "O Si O O O O Si O O O Si O O Si O O Si Si Si O O Si O O O Si Si O Si O O O Si O O Si Si O O Si O Si O Si O O O O Si Si O O Si O O Si O O Si O O O O O O O Si O O O Si O O O Hf O O O O O Hf O O Hf O O Hf O O O Hf O O O Hf O O O Hf O Hf O O O O O O O O O O O Hf O O Hf Hf Hf O O Hf O O Hf Hf Hf Hf Hf Hf Hf O O O Hf Hf Hf O O O O O O Hf O Po O O Al O Po O O Al O O O O Al O O O Al Al Al O", "tags": "010010001011001101110100101100110100100110001000000100100001011101101111112212221112112212212112212111222112122222112122222121222111111121111212111111111111111111111", "positions_angstrom": [[7.891, 5.193, 6.567], [8.489, 1.987, 11.532], [6.822, 0.282, 8.296], [1.609, 0.13, 8.247], [1.636, 2.206, 10.444], [0.536, 1.276, 6.125], [8.693, 3.921, 7.231], [8.406, 7.182, 8.268], [3.367, 9.85, 11.809], [0.491, 7.145, 8.16], [8.839, 4.704, 10.331], [7.737, 1.734, 10.119], [2.058, 3.404, 5.617], [9.74, 7.282, 9.206], [9.797, 6.099, 10.357], [6.918, 8.774, 10.212], [4.563, 2.6, 8.505], [2.41, 8.731, 11.206], [2.834, 7.342, 13.923], [8.285, 9.194, 18.071], [5.439, 8.671, 8.0], [10.124, 10.183, 10.45], [3.94, 5.146, 5.478], [1.858, 6.798, 5.887], [2.477, 4.971, 9.959], [4.308, 0.776, 6.176], [5.932, 5.634, 11.221], [1.071, 9.642, 10.982], [6.03, 9.64, 9.15], [7.02, 7.79, 6.094], [5.874, 9.626, 12.448], [7.319, 8.478, 15.557], [7.302, 1.797, 8.562], [9.586, 8.754, 9.895], [4.41, 7.724, 5.732], [0.564, 7.515, 6.564], [6.809, 8.473, 11.82], [9.622, 7.086, 5.936], [4.414, 2.258, 5.428], [2.694, 3.479, 10.682], [9.401, 0.541, 11.66], [1.221, 1.483, 9.049], [6.127, 2.892, 8.603], [3.434, 6.524, 6.214], [7.386, 5.266, 10.622], [3.928, 3.719, 7.551], [5.436, 10.142, 5.819], [4.317, 1.161, 7.768], [8.194, 6.815, 6.687], [3.628, 3.622, 5.962], [8.135, 2.38, 7.278], [2.152, 7.785, 12.494], [0.884, 2.815, 6.546], [3.536, 6.479, 7.824], [10.212, 0.9, 9.367], [1.424, 10.497, 6.625], [8.848, 4.271, 8.791], [2.868, 0.084, 5.889], [5.616, 8.594, 6.383], [9.304, 3.399, 11.185], [0.703, 9.109, 6.306], [6.158, 7.022, 12.036], [4.792, 1.496, 12.408], [5.037, 0.004, 10.094], [10.112, 3.799, 6.457], [3.988, 2.794, 9.971], [3.408, 6.249, 9.438], [1.507, 2.741, 8.062], [4.894, 5.989, 10.01], [8.196, 8.579, 12.678], [4.801, 0.09, 11.71], [2.834, 7.707, 10.025], [5.857, 8.36, 17.748], [6.643, 0.626, 19.353], [10.183, 0.508, 21.51], [8.435, 9.892, 21.223], [10.228, 0.875, 19.258], [6.683, 9.57, 23.034], [8.434, 7.168, 21.031], [8.43, 1.919, 21.023], [1.593, 1.774, 18.94], [6.52, 1.73, 17.09], [8.504, 3.531, 18.407], [4.932, 8.422, 22.612], [1.486, 0.532, 17.413], [1.05, 3.596, 18.27], [1.431, 8.424, 22.615], [1.431, 4.646, 21.225], [3.178, 0.551, 19.435], [4.932, 9.893, 21.22], [8.432, 3.17, 22.609], [8.221, 3.377, 15.271], [8.433, 4.643, 21.223], [3.946, 6.212, 13.82], [9.858, 4.745, 17.801], [3.183, 1.877, 22.979], [3.187, 7.128, 22.988], [8.608, 6.338, 17.225], [6.682, 5.757, 21.514], [3.52, 2.81, 18.347], [10.236, 9.91, 17.598], [7.646, 2.112, 12.875], [4.93, 4.645, 21.224], [6.679, 7.129, 22.982], [6.681, 1.878, 22.977], [3.241, 5.856, 19.424], [9.919, 5.878, 19.396], [4.928, 7.17, 21.028], [2.292, 0.508, 14.984], [4.93, 1.919, 21.023], [10.178, 1.876, 22.982], [1.432, 9.894, 21.222], [3.182, 0.508, 21.508], [1.429, 7.172, 21.033], [8.949, 0.837, 16.943], [8.494, 7.37, 18.993], [8.434, 8.422, 22.614], [6.871, 2.151, 14.868], [3.181, 9.57, 23.035], [1.428, 1.921, 21.025], [4.931, 3.17, 22.609], [10.184, 9.568, 23.038], [10.179, 7.126, 22.991], [4.896, 7.058, 18.793], [10.182, 5.76, 21.517], [2.896, 4.66, 17.923], [1.43, 3.172, 22.611], [6.684, 0.506, 21.507], [3.181, 5.76, 21.516], [2.826, 9.668, 16.498], [9.598, 5.044, 13.165], [1.049, 8.636, 16.691], [5.132, 3.269, 14.513], [4.839, 5.168, 15.259], [6.728, 9.916, 16.882], [4.854, 1.314, 18.638], [6.681, 4.318, 23.037], [6.636, 5.787, 15.121], [6.728, 6.328, 19.39], [4.693, 5.609, 17.28], [3.118, 8.233, 18.161], [10.181, 4.317, 23.039], [8.266, 1.664, 18.621], [3.18, 4.318, 23.039], [0.88, 0.664, 13.636], [7.197, 0.208, 14.892], [10.426, 4.641, 15.768], [1.361, 5.555, 15.75], [9.267, 7.325, 14.781], [10.121, 6.918, 13.099], [4.612, 0.032, 17.092], [1.298, 6.08, 17.437], [7.841, 6.811, 15.728], [3.283, 8.468, 14.936], [10.472, 8.386, 18.961], [1.386, 6.631, 14.396], [5.485, 4.42, 12.11], [8.278, 9.384, 14.339], [0.142, 2.45, 13.972], [2.913, 3.565, 12.256], [9.989, 9.936, 14.466], [4.541, 3.159, 12.793], [9.657, 3.783, 14.449], [1.442, 7.66, 18.269], [2.817, 4.638, 15.849]]}, "run_times": ["melt and quench of 2 cells with the learned potential PET-MAD, 64 runs (165 atoms): 3,810 to 7,407 s each on 4 vCPUs (AMD EPYC).", "r²SCAN relaxation, 127 runs (165 atoms): 298 to 1,766 s each on 16 vCPUs (AMD EPYC, Intel Xeon).", "HSE06 single point, 4 runs (165 atoms): 636 to 881 s each on 16 vCPUs (AMD EPYC, Intel Xeon)."]}